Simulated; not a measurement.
{"formula": "LaFe2B6", "space_group": "Immm", "property": "magnetic ground state among collinear orders", "method": {"name": "r²SCAN", "program": "dft", "known_error": "On metals of V to Ni other than oxides and halides in our tests, it told rightly whether a magnet has a net moment or is an antiferromagnet in 82 of 96, made strong magnets' net moments 14% too large on average, and gave moments to 13 of 22 that have no magnetic order. Its competing phases and elements may have used any of our builds. Put on one zero, their energies agreed within 0.13 meV per atom in nine of ten, but about one magnetic run in fifty ended in another state."}, "notes": ["The moments are spins alone, and a site's is that within a sphere whose radius is about 0.4 of its atom's shortest bond.", "r²SCAN puts the magnetic metals Cr, Fe and Co too low in energy beside many of their compounds, so one that has been made can seem unstable, most of all where that element is among its competing phases.", "Plain r²SCAN's moments in the antiferromagnetic metals that we tested were about right where the measured ones are large, but 1 to 2 μB too high where those are about 2 μB or less. Plain r²SCAN also gives moments, small or large, to many metals that have no magnetic order."], "caution": "Some of these results are doubtful; see the notes after them.", "structure": {"cell": {"a": 3.129, "b": 6.533, "c": 8.307}, "sites": [["La", "2a", 0, 0, 0], ["Fe", "4j", 0.5, 0, 0.3424], ["B", "4h", 0, 0.1384, 0.5], ["B", "8l", 0, 0.2335, 0.3037]], "relaxed_in": "r²SCAN", "starting_structure": "a calculated one from the Alexandria database"}, "values": {"magnetic_order": "antiferromagnetic", "kind_of_order_is_decided_in_this_method": true, "net_moment_μB_per_formula_unit": 0.0, "site_moments_μB": {"Fe": [1.79, -1.79]}, "list_of_orders": [{"order": "the ground state's order (spins opposed in none of the Fe–Fe pairs at 2.62 Å, none at 3.10 Å, half at 3.93 Å and all at 6.54 Å)", "energy_meV_per_magnetic_atom": -36}, {"order": "spins opposed in none of the Fe–Fe pairs at 2.62 Å, none at 3.10 Å, half at 3.93 Å and none at 6.54 Å", "energy_meV_per_magnetic_atom": -33}, {"order": "spins opposed in none of the Fe–Fe pairs at 2.62 Å, none at 3.10 Å, all at 3.93 Å and none at 6.54 Å", "energy_meV_per_magnetic_atom": -24}, {"order": "parallel spins", "energy_meV_per_magnetic_atom": 0}, {"order": "spins opposed in all of the Fe–Fe pairs at 2.62 Å, none at 3.10 Å, all at 3.93 Å and none at 6.54 Å", "energy_meV_per_magnetic_atom": 23}]}, "ground_state": {"method": "r²SCAN", "program": "dft", "energy_above_hull_meV_per_atom": 97}, "notes_on_the_results": {"notes": ["By their coarse meshes of k-points, the list's energies can be several meV off.", "Spins are parallel out to 3.13 Å, and opposed in half of the Fe–Fe pairs at 3.93 Å and in none at 4.08 Å. The spins form (011) layers 1.6 to 3.5 Å apart, two up and two down.", "This is the lowest state found from 17 collinear starts. The list's distances and energies, per Fe, are from rougher runs with fewer k-points, on the structure relaxed from parallel spins. With the two compared states relaxed and with the full k-points, this state lies 42 meV per Fe below parallel spins. The list leaves out further states, from +29 up.", "In its magnetic order, a distortion shifts atoms by up to 0.02 Å, which is averaged out in the structure that is given."]}}